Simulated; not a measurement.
{"material": "amorphous C₄₀Si₃₈H₂₂ at 1.914 g/cm³", "family": "covalent amorphous films", "design": {"base": "Si", "second": "C", "second_percent": 40, "third": "H", "third_percent": 22, "fourth": null, "fourth_percent": 0, "packing": 79}, "nominal_atomic_percent": {"C": 40.0, "H": 22.0, "Si": 38.0}, "method": "One cell of this glass, which learned potentials quenched from the melt and DFT then relaxed. One cell's values scatter about the glass's. Springs hindered gas molecules from forming while it was hot, and where there is Si they also hinder any O from bonding to C or H. The density is an input. So fast a quench leaves far more dangling bonds than a real film has, and the composition may really crystallise or unmix. VASP then calculated the cells in r²SCAN+rVV10 at one k-point, without spin. A cell counts as relaxed if no force is over 0.15 eV/Å. A learned potential proposes how the ions follow a strain or a field, and directions in which it slides are pinned. That can leave one cell's modulus a fifth too high. The moduli are Voigt's averages, an upper bound. Neighbours are counted within 0.4 Å of the sum of their covalent radii but not across four-membered rings, and their means are over the atoms other than hydrogen. The mean bond length averages each kind of bond's median, and leaves out bonds to hydrogen. The formation energy is from the elements' crystals and molecules, whose runs had their own cutoff and k-meshes, with no correction. The electrons' responses are plain r²SCAN's. The spectrum is of independent electrons on a finer mesh, with the empty bands raised by HSE06's shift. The index is at 633 nm, from ε∞ in a finite field, with that spectrum's dispersion. A defect's absorption can pull a cell's index below √ε∞.", "check_against_measurements": {"summary": "Against measurements on deposited films, at their measured densities, this method's mean error, and its root-mean-square error in a change, were: Young's modulus 15% high and 31% (9 cases, and 4 with no value); index 31% high and 76% (10 cases, and 7 with no value); dielectric constant κ 4% low and 23% (13 cases, and 1 with no value). Over amorphous materials of all sorts, they were 1% high and 2% for 50 bond lengths, and 1% high and 13% for 53 coordination numbers. The index did no better than predicting no change. No formation energy or thermal conductivity was compared.", "properties": {"Young's modulus": {"bar": "missed, with an error in a change of 31%, against a bar of 22% and 143% for predicting no change", "least_change_taken_as_resolved": "37%"}, "dielectric constant κ": {"bar": "missed, with an error in a change of 23%, against a bar of 15% and 40% for predicting no change", "least_change_taken_as_resolved": "27%"}, "mean bond length": {"bar": "missed, with an error in a change of 2.7% among films, against a bar of 2% and 22% for predicting no change", "least_change_taken_as_resolved": "4%"}, "mean coordination number": {"bar": "missed, with an error in a change of 13% (15% among films), against a bar of 10% and 69% for predicting no change", "least_change_taken_as_resolved": "17%"}}, "failed": {"refractive index": "an error in a change of 76%, against a bar of 3.5% and 18% for predicting no change"}}, "atoms_in_the_cell": {"C": 47, "H": 26, "Si": 45}, "density_g_per_cm3": 1.914, "youngs_modulus_gpa": 109.98, "mean_coordination": 3.957, "mean_bond_length_angstrom": 1.903, "formation_energy_ev_per_atom": 0.133, "pressure_gpa": -3.503, "static_dielectric_constant": 6.724, "refractive_index": 2.314, "bulk_modulus_gpa": 54.863, "shear_modulus_gpa": 47.165, "electronic_dielectric_constant": 4.662, "hse06_gap_between_levels_at_gamma_ev": 1.17, "failures": [], "structure_from_the_learned_potential": {"cubic_cell_side_angstrom": 11.718, "positions_angstrom": {"C": [[4.576, 1.345, 10.657], [8.715, 1.813, 6.464], [8.848, 9.382, 3.664], [7.529, 2.028, 11.678], [9.653, 4.825, 7.069], [2.83, 3.17, 3.121], [4.044, 0.962, 1.645], [10.076, 1.329, 1.295], [3.849, 7.186, 11.394], [1.642, 8.635, 0.77], [6.726, 11.202, 5.871], [7.075, 4.677, 6.284], [5.686, 10.271, 3.168], [0.987, 0.841, 2.226], [3.535, 3.641, 5.996], [0.333, 8.601, 3.4], [7.807, 0.928, 3.39], [6.473, 7.946, 0.933], [8.444, 7.617, 6.151], [9.194, 3.785, 4.17], [5.152, 2.095, 1.785], [4.046, 0.947, 7.456], [1.908, 5.875, 4.1], [10.868, 1.284, 4.439], [1.198, 1.827, 7.477], [7.344, 6.44, 3.691], [2.791, 10.502, 3.51], [3.169, 3.643, 9.039], [6.938, 0.369, 8.846], [11.323, 11.46, 4.476], [4.693, 9.926, 0.248], [10.735, 10.206, 1.654], [4.851, 4.088, 11.157], [1.98, 1.112, 5.17], [11.685, 3.873, 2.26], [0.657, 5.655, 10.951], [0.507, 3.923, 5.299], [6.068, 3.009, 8.681], [7.731, 10.783, 1.026], [7.423, 3.023, 8.767], [2.372, 5.586, 1.229], [3.537, 8.049, 2.714], [4.851, 5.488, 2.184], [1.992, 2.827, 0.178], [4.724, 1.108, 4.39], [5.992, 3.564, 4.065], [10.415, 6.239, 4.186]], "H": [[6.525, 6.855, 4.306], [7.475, 7.894, 0.495], [6.921, 11.03, 9.131], [4.451, 8.764, 5.281], [11.348, 11.139, 5.527], [10.967, 7.494, 0.934], [7.785, 6.327, 8.479], [2.532, 11.437, 11.449], [9.269, 8.124, 6.665], [9.701, 1.637, 6.923], [11.351, 6.024, 10.871], [1.916, 10.723, 7.118], [0.97, 5.27, 9.974], [5.204, 5.677, 8.762], [9.372, 5.292, 1.701], [9.033, 8.291, 1.128], [6.034, 8.344, 9.854], [0.712, 1.951, 8.446], [7.572, 8.275, 6.272], [1.989, 5.805, 6.955], [10.144, 2.072, 0.493], [8.089, 2.963, 0.105], [7.281, 5.41, 1.148], [10.373, 4.915, 7.885], [9.426, 1.298, 9.743], [0.196, 11.68, 11.328]], "Si": [[1.29, 4.162, 3.53], [1.945, 6.878, 11.717], [4.123, 5.466, 0.443], [0.498, 2.104, 5.708], [5.516, 3.634, 5.913], [8.95, 9.659, 1.671], [7.968, 1.574, 9.88], [4.27, 11.585, 3.105], [5.336, 8.268, 11.15], [5.22, 1.257, 8.929], [2.407, 1.908, 1.676], [4.296, 9.233, 3.89], [10.442, 4.69, 5.372], [4.642, 3.726, 2.72], [10.135, 4.77, 2.847], [5.685, 2.474, 0.037], [3.469, 8.646, 0.87], [1.411, 0.006, 3.847], [2.009, 9.044, 2.784], [7.508, 0.526, 7.054], [4.813, 4.342, 9.286], [11.437, 0.057, 1.004], [8.275, 3.519, 7.18], [6.218, 9.838, 1.39], [5.285, 0.655, 6.051], [1.112, 4.346, 0.641], [7.288, 10.836, 4.105], [11.269, 1.984, 2.617], [6.163, 1.845, 3.403], [11.698, 8.684, 1.4], [2.949, 2.739, 7.569], [8.152, 6.021, 7.073], [6.5, 6.354, 1.99], [8.236, 0.79, 1.381], [2.3, 0.42, 6.915], [2.09, 4.912, 5.783], [3.285, 2.268, 4.66], [3.967, 11.673, 0.013], [3.284, 2.864, 10.669], [7.458, 4.655, 4.421], [10.657, 9.988, 3.534], [0.36, 6.921, 3.99], [8.791, 7.517, 4.305], [9.07, 1.882, 4.544], [3.208, 6.251, 2.736]]}}, "structure_relaxed_by_dft": {"cubic_cell_side_angstrom": 11.718, "positions_angstrom": {"C": [[4.615, 1.366, 10.64], [8.649, 1.818, 6.445], [8.853, 9.375, 3.633], [7.535, 2.065, 11.693], [9.663, 4.822, 7.072], [2.84, 3.151, 3.143], [4.055, 0.964, 1.633], [10.082, 1.326, 1.295], [3.852, 7.168, 11.41], [1.647, 8.649, 0.783], [6.744, 11.167, 5.873], [7.091, 4.813, 6.291], [5.699, 10.264, 3.158], [0.994, 0.831, 2.224], [3.509, 3.653, 6.029], [0.348, 8.619, 3.437], [7.82, 0.918, 3.394], [6.477, 7.936, 0.912], [8.531, 7.659, 6.154], [9.179, 3.781, 4.176], [5.178, 2.108, 1.828], [4.032, 0.836, 7.423], [1.92, 5.878, 4.113], [10.873, 1.293, 4.457], [1.156, 1.791, 7.48], [7.362, 6.434, 3.691], [2.8, 10.499, 3.515], [3.171, 3.574, 9.049], [6.934, 0.416, 8.846], [11.327, 11.458, 4.491], [4.703, 9.919, 0.228], [10.741, 10.202, 1.653], [4.869, 4.089, 11.149], [1.974, 1.122, 5.174], [11.695, 3.866, 2.267], [0.643, 5.661, 10.999], [0.494, 3.932, 5.31], [5.908, 2.923, 8.179], [7.733, 10.782, 0.994], [7.23, 3.073, 8.621], [2.381, 5.573, 1.273], [3.553, 8.045, 2.712], [4.887, 5.458, 2.216], [1.971, 2.8, 0.17], [4.711, 1.041, 4.42], [5.975, 3.511, 4.243], [10.423, 6.24, 4.174]], "H": [[6.537, 6.848, 4.311], [7.484, 7.86, 0.483], [6.938, 11.105, 9.23], [4.479, 8.746, 5.292], [11.355, 11.124, 5.543], [10.974, 7.452, 1.01], [7.861, 6.386, 8.52], [2.557, 11.454, 11.394], [9.388, 8.166, 6.624], [9.638, 1.668, 6.921], [11.331, 6.032, 10.956], [1.86, 10.669, 7.035], [0.91, 5.287, 10.001], [5.211, 5.613, 8.679], [9.37, 5.284, 1.693], [9.031, 8.287, 1.086], [6.034, 8.326, 9.81], [0.69, 1.913, 8.462], [7.673, 8.336, 6.291], [1.999, 5.83, 6.983], [10.153, 2.079, 0.495], [8.092, 3.002, 0.162], [7.31, 5.39, 1.153], [10.405, 4.856, 7.877], [9.354, 1.632, 9.606], [0.198, 11.659, 11.316]], "Si": [[1.3, 4.163, 3.535], [1.957, 6.867, 0.04], [4.138, 5.462, 0.471], [0.477, 2.112, 5.702], [5.486, 3.802, 6.149], [8.957, 9.657, 1.652], [7.886, 1.743, 9.86], [4.273, 11.565, 3.071], [5.34, 8.256, 11.125], [5.172, 1.252, 8.865], [2.41, 1.899, 1.681], [4.309, 9.223, 3.89], [10.438, 4.691, 5.361], [4.643, 3.717, 2.795], [10.141, 4.769, 2.846], [5.702, 2.485, 0.068], [3.481, 8.637, 0.871], [1.416, 0.003, 3.846], [2.018, 9.039, 2.766], [7.533, 0.473, 7.076], [4.774, 4.337, 9.303], [11.452, 0.05, 1.0], [8.25, 3.571, 7.142], [6.217, 9.822, 1.372], [5.149, 0.317, 6.009], [1.124, 4.332, 0.662], [7.33, 10.816, 4.039], [11.28, 1.985, 2.616], [6.171, 1.817, 3.469], [11.7, 8.677, 1.418], [2.865, 2.738, 7.546], [8.222, 6.089, 7.105], [6.529, 6.35, 1.989], [8.245, 0.789, 1.372], [2.249, 0.381, 6.888], [2.064, 4.933, 5.802], [3.297, 2.26, 4.687], [3.994, 11.674, 11.71], [3.305, 2.844, 10.72], [7.455, 4.664, 4.445], [10.67, 9.989, 3.532], [0.373, 6.939, 4.02], [8.819, 7.511, 4.296], [9.067, 1.878, 4.533], [3.233, 6.242, 2.762]]}}, "run_times": ["melt and quenches on learned NEPs in LAMMPS, and an anneal on PET-MAD-S 1.6, 6 runs (118 to 119 atoms): 2,684 to 7,940 s each on 4 vCPUs (AMD EPYC, Intel Xeon).", "r²SCAN+rVV10 relaxation in VASP, 6 runs (118 to 119 atoms): 755 to 1,338 s each on 16 vCPUs (AMD EPYC).", "r²SCAN response to a field in VASP, 3 runs (118 atoms): 1,147 to 2,226 s each on 16 vCPUs (AMD EPYC).", "r²SCAN response to a field in VASP (again, by damped steps, as the Born charges had missed their sum rule), 3 runs (118 atoms): 2,892 to 3,806 s each on 16 vCPUs (AMD EPYC, Intel Xeon).", "r²SCAN+rVV10 force constants in VASP, 3 runs (118 atoms): 438 to 1,212 s each on 16 vCPUs (AMD EPYC, Intel Xeon).", "r²SCAN+rVV10 elastic constants in VASP, 6 runs (118 to 119 atoms): 1,016 to 5,259 s each on 16 vCPUs (AMD EPYC, Intel Xeon).", "HSE06 levels in VASP, 4 runs (118 to 119 atoms): 101 to 155 s each on 16 vCPUs (AMD EPYC, Intel Xeon).", "r²SCAN optical spectrum in VASP, 4 runs (118 to 119 atoms): 497 to 925 s each on 16 vCPUs (AMD EPYC).", "r²SCAN response to a field in VASP, with no result: 109 s on 16 vCPUs (AMD EPYC)."]}